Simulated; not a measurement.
{"formula": "C11H15Cl6NO3", "space_group": "P2_1", "property": "band gap", "method": {"name": "HSE06, without phonons or spin–orbit coupling, but for the values that name the coupling", "program": "dft", "known_error": "In our tests on crystals of molecules or rare-gas atoms, HSE06's gap was 2 to 4.6 eV narrower than our G₀W₀'s and 3.8 narrower than one measured band gap, though 0.3 above one edge of absorption."}, "notes": ["Coordinates of k are in the reciprocal axes of the conventional cell."], "values": {"band_gap_eV": 5.31, "gap_type": "direct", "valence_top_at": "zone-boundary point k = (0, 0, 0.5)", "conduction_bottom_at": "zone-boundary point k = (0, 0, 0.5)", "least_direct_gap_eV": 5.31, "band_gap_with_spin_orbit_eV": 5.31}, "structure": {"cell": {"a": 5.739, "b": 11.057, "c": 13.085, "beta": 98.55}, "sites": [["C", "2a", 0.0207, 0, 0.1849], ["C", "2a", 0.0328, 0.6712, 0.9472], ["C", "2a", 0.0409, 0.6339, 0.8341], ["C", "2a", 0.1167, 0.2158, 0.2406], ["C", "2a", 0.2633, 0.6528, 0.0168], ["C", "2a", 0.2949, 0.6064, 0.4464], ["C", "2a", 0.359, 0.6472, 0.342], ["C", "2a", 0.3914, 0.964, 0.8682], ["C", "2a", 0.4422, 0.5395, 0.283], ["C", "2a", 0.4552, 0.2466, 0.644], ["C", "2a", 0.4837, 0.5713, 0.1736], ["H", "2a", -0.002, 0.2689, 0.0534], ["H", "2a", 0.0556, 0.3085, 0.2271], ["H", "2a", 0.1139, 0.1287, 0.0222], ["H", "2a", 0.1091, 0.1922, 0.3207], ["H", "2a", 0.1125, 0.5543, 0.1206], ["H", "2a", 0.2229, 0.6421, 0.8188], ["H", "2a", 0.194, 0.6829, 0.2996], ["H", "2a", 0.2993, 0.2112, 0.2269], ["H", "2a", 0.3156, 0.4654, 0.2778], ["H", "2a", 0.285, 0.2102, 0.6093], ["H", "2a", 0.3921, 0.0059, 0.6744], ["H", "2a", 0.4001, 0.149, 0.8275], ["H", "2a", 0.4363, 0.2856, 0.7186], ["H", "2a", 0.4675, 0.8002, 0.924], ["H", "2a", 0.497, 0.8199, 0.4043], ["O", "2a", 0.1826, 0.964, 0.877], ["O", "2a", 0.4515, 0.6909, 0.992], ["O", "2a", 0.4649, 0.3722, 0.1112], ["N", "2a", 0.262, 0.5978, 0.1078], ["Cl", "2a", 0.0131, 0.4582, 0.6859], ["Cl", "2a", 0.0783, 0.4876, 0.4287], ["Cl", "2a", 0.1719, 0.4053, 0.9005], ["Cl", "2a", 0.1692, 0.7291, 0.5092], ["Cl", "2a", 0.3154, 0.968, 0.1647], ["Cl", "2a", 0.4554, 0.0528, 0.469]], "relaxed_in": "r²SCAN+rVV10", "starting_structure": "a measured one from the Crystallography Open Database"}, "ground_state": {"method": "r²SCAN+rVV10", "program": "dft", "energy_above_hull_meV_per_atom": 224, "band_gap_eV": 4.03, "magnetic_order": "none"}, "notes_on_the_results": {"notes": ["The conduction bands are as low at a point near k = (0.21, 0, −0.56), to within 0.01 eV.", "Spin–orbit coupling doesn't change the gap in r²SCAN on this structure, and so is taken not to change HSE06's.", "The remaining notes are on the crystal's structure and ground state.", "Its volume ends 6% smaller than in the measured structure from which it began. The calculation leaves out thermal and zero-point expansion."]}, "run_times": {"this_property": ["HSE06 single point with band energies (72 atoms, 8 k-points, bands at 6 k-points): 62 s on 32 vCPUs (Intel Xeon).", "r²SCAN single point, 2 runs (72 atoms): 22 s (12 k-points) and 43 s (48 k-points) on 16 vCPUs (Intel Xeon).", "r²SCAN single point with band energies, 2 runs (72 atoms, 12 k-points): 39 s (bands at 34 k-points) and 62 s (bands at 63 k-points) on 16 vCPUs (AMD EPYC).", "r²SCAN+SOC single point with band energies (72 atoms, 12 k-points, with a search for the band edges over many further k-points): 3.1 min on 16 vCPUs (AMD EPYC).", "Together these used 2.1 vCPU-hours.", "Of these, the runs added for a study of the band edges with spin–orbit coupling (methods run: r²SCAN, r²SCAN+SOC) used 95 vCPU-minutes.", "A calculation may also rest on runs that weren't added for it."]}}